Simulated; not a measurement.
{"formula": "CeY3N4", "space_group": "Cmmm", "property": "plasma frequency and Fermi velocity", "method": {"name": "r²SCAN", "program": "The DFT code and BoltzTraP2 26.3.1", "known_error": "In our tests on 28 metals, its plasma frequencies missed the measured ones by 13% in the median and were mostly too high, most of all in the magnets Fe and FeSn, at 1.7 and 2.6 times the measured."}, "notes": ["BoltzTraP2 interpolated the bands from 156 irreducible k-points. The sums over the Fermi surface are at 300 K, without spin–orbit coupling. The plasma frequency is Drude's, unscreened. All electrons are taken to have one mean free path λ, which isn't calculated. Correlations that make electrons heavier are left out.", "These are the figures of the magnetic order that is given, and can change much with that order.", "Where Ce's 4f states lie at the Fermi level, their correlation can make the real velocity and plasma frequency far lower.", "The remaining notes are on the crystal's structure and ground state.", "r²SCAN leaves the 4f electron of trivalent Ce at the Fermi level, which can make an insulator a metal. A partly filled 4f shell has several states in r²SCAN, and a calculation can end in one that is up to 0.1 eV per atom above the lowest.", "r²SCAN can give a metal moments that are too large, or that the real one lacks, and can choose the wrong order."], "caution": "The crystal's structure or ground state is in some doubt; see the notes after the results.", "structure": {"cell": {"a": 6.995, "b": 9.869, "c": 3.494}, "sites": [["Ce", "2a", 0, 0, 0], ["Y", "2b", 0.5, 0, 0], ["Y", "4f", 0.25, 0.25, 0.5], ["N", "4h", 0.2527, 0, 0.5], ["N", "4i", 0, 0.2501, 0]], "relaxed_in": "r²SCAN", "starting_structure": "a calculated one from the Alexandria database"}, "values": {"plasma_frequency_eV": 2.32, "rms_fermi_velocity_1e5_m_per_s": 2.69, "resistivity_times_mean_free_path_1e-16_ohm_m2": 34.6, "lowest_plasma_frequency_eV": 2.22, "highest_plasma_frequency_eV": 2.5, "resistivity_times_mean_free_path_along_best_axis_1e-16_ohm_m2": 28.5, "resistivity_times_mean_free_path_along_worst_axis_1e-16_ohm_m2": 43.9}, "ground_state": {"method": "r²SCAN", "program": "dft", "energy_above_hull_meV_per_atom": 13, "magnetic_order": "antiferromagnetic", "kind_of_order_is_decided_in_this_method": false}, "notes_on_the_results": {"notes": ["The plasma frequency is 2.50 eV along b, 2.24 along a and 2.22 along c, with a root mean square of 2.32. On their own k-mesh, these sums have 0.43 states per eV and atom at the Fermi level.", "The resistivity times λ is 28.5 × 10⁻¹⁶ Ω m² along b, 34.7 along c and 43.9 along a, with a harmonic mean of 34.6.", "The remaining notes are on the crystal's structure and ground state.", "The magnetic order is undecided, since the lowest states are too close to rank with confidence."]}, "run_times": {"this_property": ["r²SCAN single point with band energies, 3 runs (16 atoms, 396 k-points, spin-polarised): from 26 s (bands at 66 k-points) to 50 s (bands at 320 k-points) on 16 vCPUs (Intel Xeon), summing to 2.0 min.", "BoltzTraP2, band interpolation and Boltzmann transport, 2 runs (16 atoms, 10 bands): 4 s (156 irreducible k-points) and 5 s (66 irreducible k-points) on 4 vCPUs (AMD EPYC).", "Together these used 32 vCPU-minutes."]}}